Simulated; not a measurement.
{"formula": "TiCoRh4Zn2", "space_group": "P4/mmm", "property": "orbital make-up of the electronic states", "method": {"name": "r²SCAN, with Löwdin's projections of the states", "program": "our DFT code", "known_error": "In our tests on 61 crystals, our DFT code and VASP agreed within 0.05 eV on a centre and 1 point on a share nine times in ten, but another choice of orbitals often changes a share by 10 to 60% of itself, and typically moves a centre by 0.1 eV, or by 0.3 for an early metal's d and 0.7 for a metal's p."}, "notes": ["Our DFT code projects the states on free atoms' orbitals, made orthogonal by Löwdin's method, and our own script averages over energy, so counts and shares are approximate.", "A shell's centre is the mean energy of the middle 80% of its filled states, over all its element's atoms, and its marks are the means around their 10% and 90% points. Its count includes its share of the bonds, so a formally empty shell has one too.", "In our tests against measurement (in arXiv:1505.05245 and arXiv:2007.11150), r²SCAN put the d states of Zn and Cd 1.6 to 3.2 eV too high.", "Energies are from the Fermi level, and states are counted down to −12 eV, or −17 for Ti 3d and Zn 3d. A shell may have gaps between its marks, so its centre is a mean and needn't be a level. Weight in a distant band can pull a mark far out, and the centre too.", "Densities of states are of both spins, and are converged to about 5%, except beside narrow peaks and in dips. Those at the Fermi level are averaged over about 0.1 eV, so beside a steep edge they take in its tail.", "The rest of the states lies in shells that aren't named, such as most elements' outer s, or in no orbital, as between the atoms. Most metals' empty p shells aren't projected on, so their neighbours' counts and shares take in part of that weight.", "The remaining notes are on the crystal's structure and ground state.", "r²SCAN puts the magnetic metals Cr, Fe and Co too low in energy beside many of their compounds, so one that has been made can seem unstable, most of all where that element is among its competing phases.", "r²SCAN can give a metal moments that are too large, or that the real one lacks, and can choose the wrong order."], "values": {"filled_shells": {"Ti 3d": {"electrons_per_atom": 2.8, "centre_eV": -2.71, "lower_mark_eV": -5.1, "upper_mark_eV": -0.7}, "Co 3d": {"electrons_per_atom": 7.4, "centre_eV": -3.56, "lower_mark_eV": -5.2, "upper_mark_eV": -1.1}, "Rh 4d": {"electrons_per_atom": 8.5, "centre_eV": -2.69, "lower_mark_eV": -5.0, "upper_mark_eV": -1.0}, "Zn 3d": {"electrons_per_atom": 10.0, "centre_eV": -7.06, "lower_mark_eV": -7.2, "upper_mark_eV": -6.1}}, "states_at_the_fermi_level_per_eV_per_atom": 0.63, "mean_states_per_eV_per_atom_in_ranges_from_the_fermi_level": {"−1.5 to 0 eV": 0.84, "−0.3 to 0 eV": 0.46, "0 to 0.3 eV": 0.59, "0 to 1.5 eV": 0.63}, "shares_at_the_fermi_level_percent": {"Rh 4d": 58, "Co 3d": 29, "Ti 3d": 5, "the rest": 7}, "states_at_the_fermi_level_per_eV_per_atom_of_its_element": {"Ti 3d": 0.26, "Co 3d": 1.46, "Rh 4d": 0.72, "Zn 3d": 0.011}}, "structure": {"cell": {"a": 4.239, "c": 6.005}, "sites": [["Ti", "1a", 0, 0, 0], ["Co", "1d", 0.5, 0.5, 0.5], ["Rh", "4i", 0, 0.5, 0.2544], ["Zn", "1b", 0, 0, 0.5], ["Zn", "1c", 0.5, 0.5, 0]], "relaxed_in": "r²SCAN", "starting_structure": "a calculated one from the Open Quantum Materials Database"}, "ground_state": {"method": "r²SCAN", "program": "our DFT code", "energy_above_hull_meV_per_atom": 38, "magnetic_order": "antiferromagnetic"}, "notes_on_the_results": {"notes": ["Within 1.5 eV of the Fermi level the density of states, per eV and atom and averaged over about 0.1 eV, is highest (1.22) at the lower end of that range. Within 1.5 eV of the Fermi level it is lowest (0.27) at +0.45 eV."]}, "run_times": {"this_property": ["Our DFT code, r²SCAN single point with density of states (16 atoms, 243 k-points, 1,536-point k-mesh for the density of states, spin-polarised): 43 s on 16 vCPUs (AMD EPYC)."]}}